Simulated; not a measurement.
{"material": "amorphous SiO₂/largely crystalline HfO₂ with an oxide layer of 50% B and 50% Sc, at 10.9×10¹⁴ cations/cm²", "family": "thinner and thicker dipole layers between amorphous silica and largely crystalline hafnia", "design": {"dopant": "Sc", "codopant": "B", "share": 50, "cations": 12}, "added_cations_1e14_per_cm2": {"B": 5.44, "Sc": 5.44}, "method": "Learned potentials made this structure. NEP89 quenched the two films, and PET-MAD relaxed them, and then, with every mass set to 25 u, melted the middle of the stack at 5000 K, held it at 3200 K for 4.5 ps, cooled it to 1400 K in 9 ps and then to 100 K, and relaxed it. r²SCAN at 500 eV (PAW, Γ point, dipole correction) then relaxed it for up to 12 steps, towards 0.12 eV/Å. Atoms tagged 0 stayed where the potentials put them, and those tagged 2 moved as one body. The undoped stacks' and crystalline oxides' values were calculated beforehand in the DFT code, with the same PAW files. A threshold shift is the vacuum step of a blank, which is the same stack with a layer of HfO₂, less this stack's. The blank's layer has as many cations as this one. What HSE06 adds to the blank is taken from a blank with eight. No cell was tested for whether bonds still join the silica to the hafnia.", "check_against_measurements": "At this dose the method failed its check. With La, Al and Y, mean shifts from the blank were 0.37 V off, where predicting no shift gives 0.29, though the three came out in the measured order. From the stack with no layer, which wasn't the check's zero, they were 0.20 V off. The measured values were interpolated or scaled from other doses, and the other elements and quantities are unchecked at this one. No measured shift was compared for B. Measured with Sc alone, in other stacks: −0.05 V for a whole film of its oxide, with fixed charge taken out (Adachi et al., ECS Transactions 11(4), 157, 2007).", "limits": "There is no silicon channel, gate metal or fixed charge, and the layer was put at the interface by hand. The potentials have no explicit long-range electrostatics. PET-MAD's energies favour large dipoles more than r²SCAN's do, so it probably exaggerates differences between layers. The slab's free faces can set its gap. The melt's height is fixed by an assumed volume for each oxide, which the added thickness mostly repeats.", "note": "This is one small glass. Its step scatters from glass to glass by 0.6 to 1.2 V, depending on the layer, so only the mean of many is a prediction. A state's shares are as the DFT code divides it among the atoms, and another division would give other shares.", "zero_of_the_shifts": "The blank only adds HfO₂ to HfO₂, which should shift nothing, yet its vacuum step lies 0.41 ± 0.05 V from that of the stack with no layer, for an unknown cause. So the zero of these shifts is unsure by about that much, and those from the blank were mostly more negative than the measured ones. This layer's mean shift is negative from the blank and positive from the stack with no layer, so the calculation doesn't show which way it moves a threshold.", "threshold_shift_of_all_cells_V": {"mean": -0.246, "standard_error": 0.081, "cells": 127, "mean_from_the_stack_with_no_layer": 0.161}, "r2SCAN": {"vacuum_step_hafnia_less_silica_eV": -0.864, "slab_gap_eV": 4.486, "highest_filled_state_shares": {"O": 0.95, "Si": 0.0, "Hf": 0.04, "Sc": 0.0, "B": 0.0}, "lowest_empty_state_shares": {"O": 0.39, "Si": 0.0, "Hf": 0.61, "Sc": 0.0, "B": 0.0}, "threshold_shift_V": -1.683, "largest_force_left_eV_per_angstrom": 0.102, "dopants": {"B": {"effective_coordination_number": 2.95, "oxygen_bond_angstrom": 1.37, "share_of_its_oxygens_on_Si": 0.35, "share_of_its_oxygens_on_Hf": 0.35}, "Sc": {"effective_coordination_number": 4.1, "oxygen_bond_angstrom": 2.034, "share_of_its_oxygens_on_Si": 0.48, "share_of_its_oxygens_on_Hf": 0.24}}, "Si_O_Si_bridges": 41, "oxygens_on_one_Si": 14, "O_O_bonds": 0}, "structure_from_the_learned_potentials": {"cell_angstrom": [10.5, 10.5, 30.0], "elements": "O O Si O O O O Si Si O O Si O O O Si O O Si Si Si O O Si O O O Si O O Si Si O O O O O Si Si O O O Si Si O O Si O O Si O O O O O O O O O Si O Si Si O O O O Si Si O O Si Hf O O O Hf Hf O O O Hf O Hf O Hf Hf O O Hf Hf O O O O Hf O O O O Hf Hf O Hf Hf O O O O O O O O O Hf Hf Hf Hf O O O O O Hf O O Hf O O O O Hf O O O Hf Hf O O O Hf O O O Sc B B O O O O O B O O B O O B Sc O O O Sc O O Sc Sc O O Sc O B O", "tags": "100010111010110001101101111100110011101101010001000101011110010100001000112212121111212222222122211212122112112211121222122111111112122211221221111111111111111111111111111111", "positions_angstrom": [[9.46, 3.057, 10.064], [0.514, 7.755, 8.19], [7.578, 5.099, 6.229], [5.448, 2.96, 7.583], [10.374, 1.185, 11.624], [6.96, 9.418, 6.012], [5.716, 6.079, 12.807], [10.102, 4.418, 10.648], [2.581, 0.599, 9.544], [1.35, 4.02, 5.644], [1.938, 8.83, 17.293], [0.034, 3.964, 6.629], [1.268, 1.534, 9.539], [4.558, 9.868, 12.862], [3.249, 5.728, 5.875], [6.077, 6.374, 8.482], [7.47, 6.648, 5.655], [9.823, 5.805, 9.839], [10.224, 1.604, 10.017], [3.808, 7.034, 6.639], [5.513, 3.132, 11.167], [8.135, 6.679, 11.894], [5.039, 7.69, 5.81], [0.762, 1.886, 12.957], [0.506, 7.242, 11.77], [7.731, 0.018, 11.064], [5.995, 1.73, 10.558], [6.708, 5.884, 11.566], [6.71, 7.757, 7.916], [0.316, 5.029, 7.82], [6.472, 0.252, 10.035], [4.051, 9.422, 11.404], [4.504, 6.445, 8.013], [2.979, 3.756, 7.716], [7.042, 5.643, 16.953], [2.979, 0.132, 11.035], [9.804, 4.839, 12.201], [4.164, 3.02, 8.54], [9.669, 6.471, 12.416], [1.808, 5.494, 17.297], [4.05, 3.232, 5.392], [1.925, 6.41, 9.708], [5.555, 2.891, 5.977], [1.863, 9.571, 15.892], [9.461, 0.794, 8.823], [3.743, 1.508, 8.948], [9.966, 0.881, 7.293], [5.292, 9.607, 10.338], [0.534, 10.145, 6.981], [2.902, 4.169, 6.124], [2.411, 9.718, 8.72], [6.202, 6.356, 10.09], [6.595, 4.036, 5.464], [4.836, 2.863, 12.67], [0.008, 2.388, 7.017], [9.353, 9.465, 13.76], [6.752, 4.201, 11.426], [1.596, 3.305, 12.804], [3.187, 8.009, 11.4], [0.559, 6.25, 8.831], [9.084, 4.483, 6.063], [10.192, 8.385, 14.572], [1.488, 8.949, 7.634], [4.52, 3.737, 9.986], [8.576, 0.774, 6.483], [6.12, 1.372, 5.801], [6.996, 5.216, 7.764], [7.029, 0.372, 6.738], [2.05, 6.85, 11.276], [2.605, 8.134, 6.748], [6.599, 0.377, 8.362], [6.583, 7.89, 6.291], [1.86, 2.057, 19.105], [5.278, 0.854, 15.389], [6.467, 5.486, 24.6], [1.548, 0.238, 22.794], [4.365, 3.757, 20.462], [2.659, 8.985, 23.076], [7.923, 9.225, 16.87], [9.325, 3.736, 22.596], [4.283, 4.661, 15.517], [1.467, 5.425, 19.417], [9.146, 4.769, 16.13], [9.357, 3.919, 20.526], [4.025, 1.988, 24.564], [1.545, 9.228, 19.238], [0.073, 0.234, 24.181], [4.078, 0.238, 22.6], [9.274, 1.987, 24.555], [2.662, 1.987, 23.085], [7.909, 5.485, 23.072], [9.272, 5.49, 24.551], [6.469, 8.981, 24.6], [2.975, 2.061, 20.936], [1.216, 1.986, 24.608], [5.324, 0.232, 24.185], [4.076, 3.735, 22.601], [0.095, 5.585, 20.919], [0.535, 0.673, 19.71], [6.794, 3.733, 22.793], [4.12, 7.19, 20.363], [5.322, 7.232, 24.178], [8.055, 5.515, 20.866], [5.323, 3.734, 24.186], [7.911, 1.984, 23.078], [10.205, 6.429, 18.643], [3.009, 3.88, 18.933], [1.545, 3.736, 22.795], [5.428, 5.498, 20.676], [5.495, 1.87, 20.262], [9.323, 7.234, 22.589], [6.795, 0.234, 22.791], [2.925, 5.394, 20.957], [7.605, 7.386, 19.048], [6.942, 2.23, 18.834], [0.07, 3.735, 24.184], [6.634, 9.042, 18.393], [2.659, 5.487, 23.078], [1.215, 5.488, 24.602], [9.327, 0.239, 22.593], [1.198, 4.091, 10.655], [4.073, 7.233, 22.594], [6.468, 1.982, 24.604], [4.258, 0.188, 20.535], [8.442, 1.988, 20.767], [0.467, 3.51, 19.439], [9.22, 10.495, 20.345], [7.22, 4.235, 14.982], [1.918, 0.936, 13.488], [2.92, 9.099, 20.976], [5.279, 8.993, 20.01], [0.07, 7.235, 24.176], [8.122, 8.939, 21.007], [1.542, 7.236, 22.784], [4.025, 8.983, 24.551], [7.909, 8.984, 23.07], [6.72, 5.553, 18.999], [5.528, 3.801, 18.624], [6.793, 7.235, 22.783], [1.217, 8.982, 24.6], [9.311, 7.246, 20.409], [9.274, 8.986, 24.546], [4.024, 5.488, 24.556], [8.079, 3.862, 18.924], [3.869, 0.988, 13.599], [1.78, 4.301, 11.891], [9.202, 8.963, 17.178], [7.44, 1.315, 14.508], [6.988, 1.886, 16.767], [4.879, 6.567, 18.477], [2.347, 7.293, 19.394], [9.896, 2.052, 13.817], [7.751, 4.975, 16.042], [0.715, 0.221, 15.925], [1.753, 1.959, 17.136], [0.618, 1.418, 16.606], [1.319, 8.605, 14.67], [9.853, 6.877, 13.996], [4.603, 10.349, 16.138], [3.872, 5.071, 17.31], [2.427, 5.486, 12.152], [9.869, 8.121, 16.201], [3.366, 10.185, 15.516], [8.807, 2.754, 15.385], [5.152, 9.718, 17.161], [9.823, 9.304, 18.338], [5.429, 4.524, 14.004], [8.556, 0.469, 12.85], [7.485, 0.233, 19.096], [3.016, 0.275, 18.998], [0.021, 6.126, 16.766], [9.904, 1.987, 16.76], [6.605, 1.309, 15.588], [0.124, 8.781, 20.634]]}, "structure_after_r2SCAN": {"cell_angstrom": [10.5, 10.5, 30.0], "elements": "O O Si O O O O Si Si O O Si O O O Si O O Si Si Si O O Si O O O Si O O Si Si O O O O O Si Si O O O Si Si O O Si O O Si O O O O O O O O O Si O Si Si O O O O Si Si O O Si Hf O O O Hf Hf O O O Hf O Hf O Hf Hf O O Hf Hf O O O O Hf O O O O Hf Hf O Hf Hf O O O O O O O O O Hf Hf Hf Hf O O O O O Hf O O Hf O O O O Hf O O O Hf Hf O O O Hf O O O Sc B B O O O O O B O O B O O B Sc O O O Sc O O Sc Sc O O Sc O B O", "tags": "100010111010110001101101111100110011101101010001000101011110010100001000112212121111212222222122211212122112112211121222122111111112122211221221111111111111111111111111111111", "positions_angstrom": [[9.444, 3.082, 9.938], [0.514, 7.755, 8.19], [7.578, 5.099, 6.229], [5.448, 2.96, 7.583], [10.271, 1.228, 11.558], [6.96, 9.418, 6.012], [5.574, 6.15, 12.709], [10.076, 4.409, 10.584], [2.576, 0.603, 9.541], [1.35, 4.02, 5.644], [1.667, 8.79, 17.012], [0.034, 3.964, 6.629], [1.268, 1.542, 9.532], [4.525, 9.819, 12.819], [3.249, 5.728, 5.875], [6.077, 6.374, 8.482], [7.47, 6.648, 5.655], [9.802, 5.818, 9.811], [10.216, 1.635, 9.972], [3.808, 7.034, 6.639], [5.463, 3.099, 11.13], [8.074, 6.63, 11.856], [5.039, 7.69, 5.81], [0.616, 1.898, 12.916], [0.463, 7.176, 11.741], [7.689, -0.059, 10.972], [5.982, 1.703, 10.55], [6.632, 5.873, 11.556], [6.71, 7.757, 7.916], [0.316, 5.029, 7.82], [6.424, 0.216, 10.002], [4.028, 9.381, 11.367], [4.504, 6.445, 8.013], [2.979, 3.756, 7.716], [6.654, 5.609, 16.602], [2.978, 0.14, 11.038], [9.732, 4.776, 12.134], [4.164, 3.02, 8.54], [9.607, 6.403, 12.343], [1.48, 5.468, 16.945], [4.05, 3.232, 5.392], [1.922, 6.38, 9.701], [5.555, 2.891, 5.977], [1.642, 9.572, 15.638], [9.461, 0.794, 8.823], [3.743, 1.508, 8.948], [9.966, 0.881, 7.293], [5.231, 9.584, 10.269], [0.534, 10.145, 6.981], [2.902, 4.169, 6.124], [2.411, 9.718, 8.72], [6.18, 6.328, 10.07], [6.595, 4.036, 5.464], [4.658, 2.819, 12.543], [0.008, 2.388, 7.017], [9.198, 9.369, 13.477], [6.66, 4.183, 11.47], [1.481, 3.306, 12.799], [3.131, 7.997, 11.365], [0.559, 6.25, 8.831], [9.084, 4.483, 6.063], [10.033, 8.365, 14.366], [1.488, 8.949, 7.634], [4.513, 3.752, 9.956], [8.576, 0.774, 6.483], [6.12, 1.372, 5.801], [6.996, 5.216, 7.764], [7.029, 0.372, 6.738], [2.021, 6.818, 11.272], [2.605, 8.134, 6.748], [6.599, 0.377, 8.362], [6.583, 7.89, 6.291], [1.514, 2.038, 18.756], [5.047, 0.856, 15.155], [6.082, 5.462, 24.225], [1.164, 0.214, 22.419], [4.01, 3.735, 20.118], [2.274, 8.961, 22.701], [7.615, 9.216, 16.551], [8.94, 3.712, 22.221], [3.934, 4.541, 15.22], [1.119, 5.4, 19.056], [8.812, 4.73, 15.896], [9.012, 3.916, 20.164], [3.64, 1.964, 24.19], [1.197, 9.205, 18.926], [-0.312, 0.211, 23.806], [3.694, 0.215, 22.225], [8.889, 1.964, 24.181], [2.277, 1.964, 22.71], [7.524, 5.461, 22.698], [8.887, 5.467, 24.177], [6.084, 8.957, 24.226], [2.617, 2.037, 20.568], [0.831, 1.962, 24.233], [4.939, 0.208, 23.81], [3.691, 3.711, 22.226], [-0.263, 5.575, 20.552], [0.198, 0.66, 19.382], [6.41, 3.71, 22.418], [3.766, 7.165, 20.006], [4.938, 7.209, 23.804], [7.696, 5.5, 20.5], [4.938, 3.71, 23.811], [7.526, 1.961, 22.703], [9.878, 6.422, 18.271], [2.666, 3.849, 18.58], [1.161, 3.712, 22.42], [5.076, 5.475, 20.34], [5.135, 1.828, 19.928], [8.938, 7.211, 22.214], [6.41, 0.21, 22.416], [2.566, 5.352, 20.59], [7.288, 7.327, 18.668], [6.626, 2.209, 18.562], [-0.314, 3.712, 23.809], [6.36, 9.026, 18.126], [2.274, 5.464, 22.704], [0.83, 5.464, 24.227], [8.942, 0.216, 22.219], [1.168, 4.079, 10.632], [3.688, 7.209, 22.22], [6.083, 1.958, 24.23], [3.902, 0.161, 20.171], [8.063, 1.993, 20.398], [0.131, 3.484, 19.112], [8.892, 10.477, 20.014], [6.939, 4.159, 14.697], [1.748, 0.897, 13.363], [2.558, 9.086, 20.611], [4.933, 8.962, 19.677], [-0.314, 7.211, 23.801], [7.742, 8.916, 20.604], [1.157, 7.212, 22.409], [3.641, 8.96, 24.176], [7.524, 8.961, 22.696], [6.373, 5.517, 18.663], [5.193, 3.763, 18.305], [6.408, 7.211, 22.408], [0.832, 8.959, 24.226], [8.971, 7.227, 20.036], [8.89, 8.962, 24.171], [3.639, 5.464, 24.181], [7.75, 3.857, 18.56], [3.702, 0.972, 13.388], [1.724, 4.281, 11.884], [8.888, 8.971, 16.886], [7.226, 1.254, 14.265], [6.753, 1.892, 16.488], [4.509, 6.514, 18.144], [1.986, 7.262, 19.073], [9.736, 2.056, 13.738], [7.421, 4.931, 15.753], [0.444, 0.171, 15.667], [1.466, 1.978, 16.776], [0.327, 1.374, 16.332], [1.146, 8.594, 14.414], [9.768, 6.787, 13.927], [4.362, 10.356, 15.894], [3.532, 5.017, 16.995], [2.399, 5.452, 12.146], [9.617, 8.157, 15.953], [3.129, 10.2, 15.286], [8.524, 2.722, 15.236], [4.885, 9.726, 16.923], [9.48, 9.292, 18.067], [5.158, 4.53, 13.799], [8.43, 0.46, 12.733], [7.182, 0.235, 18.758], [2.664, 0.256, 18.637], [-0.282, 6.111, 16.391], [9.596, 1.876, 16.579], [6.374, 1.284, 15.332], [-0.228, 8.766, 20.334]]}, "run_times": ["melt and quench of 2 cells with the learned potential PET-MAD, 64 runs (174 atoms): 3,039 to 5,379 s each on 4 vCPUs (AMD EPYC).", "r²SCAN relaxation, 127 runs (174 atoms): 98 to 826 s each on 16 vCPUs (AMD EPYC, Intel Xeon).", "HSE06 single point, 4 runs (174 atoms): 584 to 919 s each on 16 vCPUs (AMD EPYC, Intel Xeon)."]}